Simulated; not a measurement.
{"formula": "SnS2", "space_group": "P-3m1", "property": "the optical frequencies, with the atoms that move in each", "method": {"name": "lattice dynamics at Γ, starting from the crystal as relaxed in PBE", "program": "our DFT code", "run_in": "PBE", "as_run": ["Our DFT code calculated the vibrations at Γ by perturbation theory in PBE, for the relaxed crystal."], "in_general": "The harmonic frequencies at the zone centre of the primitive cell are calculated in the ground state's own method and magnetic order, for a metal or an insulator. They leave out the longitudinal shift, anharmonicity and the rest of the zone, so they can't show that a crystal is stable. Against 15 or more crystals' measurements, r²SCAN's and HSE06's highest frequency was typically 2 or 3% off, more if soft. Our DFT code gives the force constants, or VASP the forces on displaced atoms, from which our own scripts take them. The scripts impose the crystal's symmetry and the acoustic sum rule, and find the modes."}, "notes": ["Our DFT code calculated the vibrations at Γ by perturbation theory in PBE, for the relaxed crystal."], "caution": "Some of these results are doubtful; see the notes after them.", "structure": {"cell": {"a": 3.702, "c": 6.987}, "sites": [["Sn", "1a", 0, 0, 0], ["S", "2d", "1/3", "2/3", 0.2116]], "relaxed_in": "PBE", "starting_structure": "a measured one from the Crystallography Open Database"}, "values": {"lowest_optical_vibration_at_Γ_in_cm⁻¹": 188, "highest_vibration_at_Γ_without_the_longitudinal_shift_in_cm⁻¹": 335}, "notes_on_the_results": {"notes": ["Optical vibrations at Γ in cm⁻¹, each with the element that has the largest share of its kinetic energy: 188 (×2, 100% S), 194 (×2, 65% S), 295 (100% S), 335 (65% S). In a polar crystal these are the transverse frequencies.", "Each element's frequency in cm⁻¹, if one of its atoms moved in every primitive cell, all in step, with the other atoms held, as a root mean square over sites and directions: Sn 148 and S 216. That leaves out the forces between an atom and its own copies, the nearest 3.7 Å away, so an atom that moved alone could be far faster. The root mean square of all the frequencies at Γ, with the three acoustic ones as zero, is 196 cm⁻¹."], "on_the_method": {"caveats": ["Its layers, chains or molecules are all but unbound in this functional, so its volume probably depends on where the relaxation stopped."]}}, "run_times": {"this_calculation": ["Our DFT code, PBE DFPT Γ-point phonons with their ground state (3 atoms, 243 k-points): 8 s on 4 vCPUs (Intel Xeon)."]}}